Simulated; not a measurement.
{"formula": "LuCuO2", "space_group": "R-3m", "property": "spin–orbit splittings at the band edges", "method": {"name": "r²SCAN with spin–orbit coupling", "program": "dft", "known_error": "In our tests on 11 semiconductors with no atom heavier than tellurium, r²SCAN's split-off energies were typically 5% under the measured ones (in Carrier and Wei, arXiv:cond-mat/0403409), while its gaps are usually too narrow, and its spin splittings have had only one test against measurement (Sakano et al., arXiv:1205.3005)."}, "notes": ["The bands, and so the gap, were made self-consistent with spin–orbit coupling, with no atom moved.", "The crystal has an inversion, which with time reversal keeps every level twofold, so no band's spins are split.", "r²SCAN puts lutetium's filled 4f level too high, so it may form the valence top here or mix into it, where a real crystal's doesn't.", "Coordinates of k are in the reciprocal axes of the conventional cell.", "The remaining notes are on the crystal's structure and ground state.", "r²SCAN binds monovalent Cu in oxides too weakly against divalent Cu and the metal, by about 0.1 eV for each Cu atom in our test against measurement. So it makes Cu₂O unstable against CuO and Cu, though the real one is stable.", "r²SCAN puts Cu's and Ag's filled d levels too high, so such a compound's gap is typically 0.8 to 1.5 eV too narrow, and can close."], "values": {"r²SCAN_gap_without_the_coupling_eV": 2.75, "r²SCAN_gap_with_the_coupling_eV": 2.73, "valence_top_at": "near k = (0.38, 0.23, 0.53)", "conduction_bottom_at": "Γ", "valence_spin_splitting_meV": 0, "valence_spin_splitting_coefficient_α_eV_Å": 0, "conduction_spin_splitting_meV": 0, "conduction_spin_splitting_coefficient_α_eV_Å": 0}, "structure": {"cell": {"a": 3.427, "c": 17.074}, "sites": [["Lu", "3a", 0, 0, 0], ["Cu", "3b", 0, 0, 0.5], ["O", "6c", 0, 0, 0.3937]], "relaxed_in": "r²SCAN", "starting_structure": "a calculated one, made by putting other elements into a structure from the Materials Project or the Crystallography Open Database and relaxing it with the learned potential PET-OMat"}, "ground_state": {"method": "r²SCAN", "program": "dft", "energy_above_hull_meV_per_atom": 31, "magnetic_order": "none"}, "notes_on_the_results": {"notes": ["Without the coupling, neither edge is a threefold level that lies clear of the other bands, so no split-off energy is given."]}, "run_times": {"this_property": ["r²SCAN+SOC single point with band energies (4 atoms, 196 k-points, with a search for the band edges over many further k-points): 16 s on 4 vCPUs (AMD EPYC)."]}}